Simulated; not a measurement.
{"subject": "Diffusion of the Ti vacancy along the Σ7 (321)[-111] symmetric tilt boundary of TiN (rock salt)", "series": ["Vacancies, alone or with a guest, diffusing along the Σ7 (321)[-111] symmetric tilt boundary of TiN (rock salt), in which the moving element changes", "Diffusion of the Ti vacancy along grain boundaries of TiN (rock salt), in which the boundary changes"], "method": "Plane-wave PAW r²SCAN, at a cutoff of 510 eV, with no spin–orbit coupling, zero-point energy, tunnelling or entropy. The periodic cell has 264 sites and one defect, 9.5 Å from its images. Its size is fixed, as are the atoms at its second boundary, 12.9 Å away. The perfect crystal's cell has 128 sites, and meshes that are about as dense. A learned potential proposed the defect's forms and the hops between them, some of several atoms at once, within about 4.5 Å of the boundary. An optimiser of ours then relaxed on r²SCAN's forces the forms that might be lowest, and the forms and saddles of the lowest routes, aiming at 0.03 eV/Å, on 4 k-points and with a Gaussian smearing of 0.25 eV. Those runs had no spin. Hops in which atoms pass from site to site in a ring round the cell were left out. Each relaxed hop was traced from end to end, in steps that move no atom by more than about 1 Å, so a short one may have no points but its ends and its top. No frequencies were calculated. Each energy is a single point on 22 k-points, with a search for lower electronic states, extrapolated from a smearing of 0.15 eV. There the program solves a few k-points and interpolates to the rest, and the search's trials take a coarser mesh. The other methods are such single points on r²SCAN's deciding structures, on 22 k-points, scaled to their own volume of TiN: PBEsol (480 eV, lengths × 0.9931) and RPBE (480 eV, lengths × 1.01). Lengths, charges and moments are r²SCAN's. A route is a chain of hops that carries the defect on without end, at least partly along the named direction, and its migration barrier is its highest point over that defect's lowest form. Of the host's atoms only Ti was sent from site to site, so forms and routes with antisites weren't sought, though any that turned up count. They could raise or lower the barrier. The clean boundary has the crystal's composition, and a strongly bound defect may mean that a real one doesn't. Each migration barrier counts from the lowest state in its own cell, so where the boundary binds the mover it can have a higher one than the crystal and still carry more.", "known_errors": "In random cases without a gap, a second search, twice as hard and on another potential, changed the easiest direction's value by 0.03 eV on average (2% of the mean value), and by over 0.1 eV in 4 of 32, and the other direction's by 0.02 eV on average (1% of the mean value), and by over 0.1 eV in 3 of 32. In tests, mostly of metals' grain boundaries, a new search in a cell of about twice the area changed the easiest direction's value by 0.15 eV on average (8% of the mean value), and by over 0.1 eV in 7 of 12, and the other direction's by 0.13 eV on average (6% of the mean value), and by over 0.1 eV in 3 of 11. One ordered boundary or interface at 0 K isn't a real one, which is more disordered and has many routes.", "lab_check": "Too few measurements could be compared to pass or fail our migration barriers in conducting compounds. The mean error of r²SCAN was 1.56 eV for 3 loosely measured activation energies of guests in films of TiN (205% of their size, with all of ours too high). Such measurements disagree widely, and a film may have open gaps between its grains.", "clean_boundary": {"method": "r²SCAN", "crystal": "rock salt", "sigma": 7, "disorientation_deg": 38.21, "energy_J_m2": 2.45, "excess_volume_A": 0.44, "work_of_separation_J_m2": 2.92, "roomiest_hole_radius_A": 1.97, "roomiest_hole_radius_in_the_bulk_A": 1.83, "repeat_in_coincidence_cells": 1, "found_by": "A search of 1,508 trials on interatomic potentials, ranked by the learned PET-MAD, varied the grains' slide, the boundary's number of atoms and its repeat, at the crystal's composition. r²SCAN relaxed the lowest candidates, and this is the lowest of those that ended soundly, or the simplest that ties with it. Another form lies within 3% of its energy."}, "in_the_perfect_crystal": [{"defect": "the Ti vacancy", "searched": {"PET-MAD": {"starts": 5, "forms": 1, "paths": 2}, "r²SCAN": {"forms": 1, "paths": 1, "further_tops_looked_at": 1}}, "forms": [{"form": "A", "emptiest_Ti_site_before_it_was_emptied": {"neighbours_A": {"N": [2.12, 2.12, 2.12, 2.12, 2.12, 2.12]}, "next_atom_beyond_those_A": 2.99, "Voronoi_volume_A3": 9.5}, "nearest_atom_to_that_site_now_A": 2.18, "over_the_lowest_form_eV": {"r²SCAN": 0.0}}], "main_hops": [{"hop": 1, "between_forms": ["A", "A"], "atoms_that_move_A": [["Ti", 2.84]], "Ti_at_the_top": {"neighbours_A": {"N": [1.86, 1.86, 2.13, 2.13]}, "next_atom_beyond_those_A": 2.47, "Voronoi_volume_A3": 10.8, "Bader_charge_e": 1.8}, "top_over_its_two_ends_eV": {"r²SCAN": [3.87, 3.87]}, "top_over_the_lowest_form_eV": {"r²SCAN": 3.87}}], "lowest_route_in_any_direction": {"hops_in_a_repeat": 1, "repeat_A": 3.0, "highest_hop": 1, "migration_barrier_eV": {"r²SCAN": 3.87, "PBEsol": 4.01, "RPBE": 3.53}}}], "at_the_boundary": [{"defect": "the Ti vacancy", "searched": {"PET-MAD": {"starts": 48, "forms": 37, "paths": 1151}, "r²SCAN": {"forms": 20, "paths": 17, "further_tops_looked_at": 11}}, "forms": [{"form": "A", "emptiest_Ti_site_before_it_was_emptied": {"height_A": 1.23, "neighbours_A": {"N": [2.0, 2.01, 2.02, 2.06]}, "next_atom_beyond_those_A": 2.52, "Voronoi_volume_A3": 10.8}, "nearest_atom_to_that_site_now_A": 2.02, "over_the_lowest_form_eV": {"r²SCAN": 0.0}}, {"form": "B", "emptiest_Ti_site_before_it_was_emptied": {"height_A": 1.29, "neighbours_A": {"N": [2.0, 2.01, 2.13, 2.14, 2.17]}, "next_atom_beyond_those_A": 2.52, "Voronoi_volume_A3": 10.3}, "nearest_atom_to_that_site_now_A": 1.96, "over_the_lowest_form_eV": {"r²SCAN": 0.1}}, {"form": "C", "emptiest_Ti_site_before_it_was_emptied": {"height_A": 1.29, "neighbours_A": {"N": [2.0, 2.01, 2.13, 2.14, 2.17]}, "next_atom_beyond_those_A": 2.52, "Voronoi_volume_A3": 10.3}, "nearest_atom_to_that_site_now_A": 1.98, "over_the_lowest_form_eV": {"r²SCAN": 0.11}}, {"form": "D", "emptiest_Ti_site_before_it_was_emptied": {"height_A": 0.08, "neighbours_A": {"N": [2.13, 2.2, 2.22, 2.24, 2.28]}, "next_atom_beyond_those_A": 2.63, "Voronoi_volume_A3": 11.7}, "nearest_atom_to_that_site_now_A": 2.34, "over_the_lowest_form_eV": {"r²SCAN": 0.83}}, {"form": "E", "emptiest_Ti_site_before_it_was_emptied": {"height_A": 4.38, "neighbours_A": {"N": [2.07, 2.1, 2.11, 2.12, 2.14, 2.15]}, "next_atom_beyond_those_A": 2.93, "Voronoi_volume_A3": 9.5}, "nearest_atom_to_that_site_now_A": 2.14, "over_the_lowest_form_eV": {"r²SCAN": 0.99}}, {"form": "F", "emptiest_Ti_site_before_it_was_emptied": {"height_A": 2.2, "neighbours_A": {"N": [1.96, 2.03, 2.08, 2.13, 2.15]}, "next_atom_beyond_those_A": 2.9, "Voronoi_volume_A3": 10.5}, "nearest_atom_to_that_site_now_A": 2.02, "over_the_lowest_form_eV": {"r²SCAN": 1.12}}, {"form": "G", "emptiest_Ti_site_before_it_was_emptied": {"height_A": 2.15, "neighbours_A": {"N": [1.97, 2.09, 2.14, 2.17, 2.18, 2.32]}, "next_atom_beyond_those_A": 2.88, "Voronoi_volume_A3": 9.8}, "nearest_atom_to_that_site_now_A": 2.08, "over_the_lowest_form_eV": {"r²SCAN": 1.19}}, {"form": "H", "emptiest_Ti_site_before_it_was_emptied": {"height_A": 1.59, "neighbours_A": {"N": [2.02, 2.11, 2.11, 2.14, 2.14, 2.22]}, "next_atom_beyond_those_A": 2.86, "Voronoi_volume_A3": 9.5}, "nearest_atom_to_that_site_now_A": 2.11, "over_the_lowest_form_eV": {"r²SCAN": 1.25}}, {"form": "I", "emptiest_Ti_site_before_it_was_emptied": {"height_A": 0.08, "neighbours_A": {"N": [2.02, 2.03, 2.05, 2.09, 2.16]}, "next_atom_beyond_those_A": 2.86, "Voronoi_volume_A3": 10.5}, "nearest_atom_to_that_site_now_A": 2.08, "over_the_lowest_form_eV": {"r²SCAN": 1.25}}, {"form": "J", "emptiest_Ti_site_before_it_was_emptied": {"height_A": 2.2, "neighbours_A": {"N": [1.96, 2.03, 2.08, 2.13, 2.15]}, "next_atom_beyond_those_A": 2.9, "Voronoi_volume_A3": 10.5}, "nearest_atom_to_that_site_now_A": 1.87, "host_atoms_well_off_their_sites": 1, "over_the_lowest_form_eV": {"r²SCAN": 2.28}}], "main_hops": [{"hop": 1, "between_forms": ["J", "D"], "atoms_that_move_A": [["Ti", 1.84]], "Ti_at_the_top": {"height_A": 0.96, "neighbours_A": {"N": [1.85, 1.95, 2.07]}, "next_atom_beyond_those_A": 2.56, "Voronoi_volume_A3": 12.2, "Bader_charge_e": 1.86}, "top_over_its_two_ends_eV": {"r²SCAN": [0.4, 1.85]}, "top_over_the_lowest_form_eV": {"r²SCAN": 2.68}}, {"hop": 2, "between_forms": ["C", "H"], "atoms_that_move_A": [["Ti", 2.92]], "Ti_at_the_top": {"height_A": 1.08, "neighbours_A": {"N": [1.88, 2.03]}, "next_atom_beyond_those_A": 2.48, "Voronoi_volume_A3": 13.2, "Bader_charge_e": 1.42}, "top_over_its_two_ends_eV": {"r²SCAN": [2.61, 1.47]}, "top_over_the_lowest_form_eV": {"r²SCAN": 2.72}}, {"hop": 3, "between_forms": ["I", "D"], "atoms_that_move_A": [["Ti", 2.63]], "Ti_at_the_top": {"height_A": 0.07, "neighbours_A": {"N": [1.85, 1.85]}, "next_atom_beyond_those_A": 2.58, "Voronoi_volume_A3": 13.3, "Bader_charge_e": 1.68}, "top_over_its_two_ends_eV": {"r²SCAN": [1.49, 1.91]}, "top_over_the_lowest_form_eV": {"r²SCAN": 2.74}}, {"hop": 4, "between_forms": ["I", "H"], "atoms_that_move_A": [["Ti", 2.7]], "Ti_at_the_top": {"height_A": 0.35, "neighbours_A": {"N": [1.89, 1.91, 2.02]}, "next_atom_beyond_those_A": 2.42, "Voronoi_volume_A3": 11.9, "Bader_charge_e": 1.88}, "top_over_its_two_ends_eV": {"r²SCAN": [1.62, 1.62]}, "top_over_the_lowest_form_eV": {"r²SCAN": 2.87}}], "lowest_route_along_[-111]": {"hops_in_a_repeat": 7, "repeat_A": {"[-111]": 2.44, "[1-45]": 4.57}, "highest_hop": 4, "migration_barrier_eV": {"r²SCAN": 2.87, "PBEsol": 3.02, "RPBE": 2.46}}, "lowest_route_along_[1-45]": {"hops_in_a_repeat": 7, "repeat_A": {"[-111]": 2.44, "[1-45]": 4.57}, "highest_hop": 4, "migration_barrier_eV": {"r²SCAN": 2.87, "PBEsol": 3.02, "RPBE": 2.46}}}], "result": {"in the perfect crystal": {"migration_barrier_eV": {"r²SCAN": 3.87, "PBEsol": 4.01, "RPBE": 3.53}}, "along [-111]": {"migration_barrier_eV": {"r²SCAN": 2.87, "PBEsol": 3.02, "RPBE": 2.46}}, "along [1-45]": {"migration_barrier_eV": {"r²SCAN": 2.87, "PBEsol": 3.02, "RPBE": 2.46}}, "segregation_energy_eV_negative_if_bound": {"r²SCAN": -0.85, "PBEsol": -0.97, "RPBE": -0.79}, "easiest_top_over_the_lowest_state_in_the_perfect_crystal_eV": {"r²SCAN": 2.01, "PBEsol": 2.05, "RPBE": 1.67}, "easiest_direction_less_the_perfect_crystal_eV": {"r²SCAN": -1.0, "PBEsol": -0.99, "RPBE": -1.08}, "agreement": "The methods agree on the sign. In r²SCAN, PBEsol and RPBE the migration barrier is lower along the boundary. They span 0.09 eV, or 8% of the largest.", "with_the_segregation_energy_counted": {"about": "That difference plus the segregation energy is the change in the activation energy of the flux that this defect carries, while it's dilute and in equilibrium with the perfect crystal. A strongly bound one soon fills its sites, and then gains less. Another defect may carry more.", "easiest_direction_less_the_perfect_crystal_eV": {"r²SCAN": -1.86, "PBEsol": -1.96, "RPBE": -1.86}, "agreement": "The methods agree on the sign. In r²SCAN, PBEsol and RPBE that flux has a lower activation energy along the boundary. They span 0.10 eV, or 5% of the largest."}, "log10_rates": {"about": "The common logarithm of (kT/h) exp(−E/kT), per second, with that migration barrier as E. The prefactor is assumed, and entropies and correlation are left out, so it may be off by a few powers of ten. It's for a defect that is already there.", "at_100_C": {"easiest direction": {"r²SCAN": -25.9, "PBEsol": -27.9, "RPBE": -20.3, "spread": 7.6}, "perfect crystal": {"r²SCAN": -39.4, "PBEsol": -41.3, "RPBE": -34.8, "spread": 6.5}}, "at_400_C": {"easiest direction": {"r²SCAN": -8.3, "PBEsol": -9.5, "RPBE": -5.3, "spread": 4.2}, "perfect crystal": {"r²SCAN": -15.8, "PBEsol": -16.9, "RPBE": -13.3, "spread": 3.6}}}}, "structures": {"of": "the Ti vacancy, at the boundary, relaxed in r²SCAN", "cell_A": [[9.7738, -4.5713, 0.0], [2.4435, 9.1426, 0.0], [0.0, 0.0, 25.7566]], "boundary_at_z_A": 12.88, "symbols": "N N N N N N N N N N N N N N N N N N Ti Ti Ti Ti Ti Ti Ti Ti Ti Ti Ti Ti Ti Ti Ti Ti Ti Ti N N N N N N N N N N N N N N N N N N N N N N N N N N N N N N N N N N N N N N N N N N N N N N N N N N N N N N N N N N N N N N N N N N N N N N N N N N N N N N N N N N N N N N N N N N N N N N N N N N N N N N N N N N N N N N N N N N Ti Ti Ti Ti Ti Ti Ti Ti Ti Ti Ti Ti Ti Ti Ti Ti Ti Ti Ti Ti Ti Ti Ti Ti Ti Ti Ti Ti Ti Ti Ti Ti Ti Ti Ti Ti Ti Ti Ti Ti Ti Ti Ti Ti Ti Ti Ti Ti Ti Ti Ti Ti Ti Ti Ti Ti Ti Ti Ti Ti Ti Ti Ti Ti Ti Ti Ti Ti Ti Ti Ti Ti Ti Ti Ti Ti Ti Ti Ti Ti Ti Ti Ti Ti Ti Ti Ti Ti Ti Ti Ti Ti Ti Ti Ti Ti Ti Ti Ti Ti Ti Ti Ti Ti Ti Ti Ti Ti Ti Ti Ti Ti Ti", "lowest_form_A": [[-1.25, 2.78, 1.19], [3.69, 4.46, 1.52], [3.72, 4.38, 24.13], [-1.21, 2.72, 24.5], [-1.03, 5.62, 25.43], [1.4, 4.03, 25.71], [6.08, 2.78, 1.19], [11.02, 4.46, 1.52], [11.05, 4.38, 24.13], [6.12, 2.72, 24.5], [6.3, 5.62, 25.43], [8.72, 4.03, 25.71], [3.64, 7.35, 1.19], [8.58, 9.03, 1.52], [8.61, 8.95, 24.13], [3.68, 7.29, 24.5], [3.85, 10.19, 25.43], [6.28, 8.6, 25.71], [2.5, 2.85, 1.23], [0.11, 4.41, 1.47], [0.14, 4.35, 24.16], [2.49, 2.67, 24.47], [2.75, 5.68, 25.68], [2.63, 8.56, 25.68], [9.83, 2.85, 1.23], [7.44, 4.41, 1.47], [7.47, 4.35, 24.16], [9.82, 2.67, 24.47], [10.08, 5.68, 25.68], [9.96, 8.56, 25.68], [7.38, 7.42, 1.23], [5.0, 8.98, 1.47], [5.02, 8.92, 24.16], [7.38, 7.24, 24.47], [7.64, 10.25, 25.68], [7.51, 13.14, 25.68], [1.2, 6.07, 2.16], [1.18, 3.14, 2.73], [-1.24, 4.79, 3.27], [3.64, 6.41, 3.87], [3.63, 3.48, 4.43], [1.19, 5.11, 5.0], [1.18, 2.17, 5.57], [-1.25, 3.81, 6.12], [3.63, 5.43, 6.71], [1.19, 7.07, 7.26], [1.18, 4.14, 7.84], [1.2, 1.19, 8.38], [-1.26, 2.84, 8.96], [3.63, 4.45, 9.54], [1.16, 6.11, 10.14], [1.19, 3.15, 10.63], [-1.26, 4.78, 11.33], [3.67, 6.44, 11.63], [3.49, 3.51, 12.54], [1.08, 5.07, 12.82], [3.67, 6.35, 14.06], [-1.34, 4.61, 14.38], [1.23, 3.08, 14.99], [1.28, 6.0, 15.6], [3.68, 4.36, 16.14], [-1.21, 2.74, 16.72], [-1.19, 5.67, 17.26], [1.24, 4.04, 17.84], [1.25, 6.97, 18.4], [3.7, 5.34, 19.0], [-1.19, 3.71, 19.56], [1.25, 2.08, 20.1], [1.26, 5.02, 20.69], [1.25, 7.95, 21.24], [3.71, 6.32, 21.82], [-1.17, 4.7, 22.4], [1.26, 3.06, 22.93], [1.28, 5.99, 23.51], [8.53, 6.07, 2.16], [8.51, 3.14, 2.73], [6.09, 4.79, 3.27], [10.97, 6.41, 3.87], [10.96, 3.48, 4.43], [8.52, 5.11, 4.99], [8.52, 2.17, 5.57], [6.08, 3.8, 6.12], [10.96, 5.43, 6.71], [8.53, 7.07, 7.24], [8.52, 4.12, 7.84], [8.53, 1.19, 8.41], [6.08, 2.82, 8.96], [10.96, 4.46, 9.55], [8.52, 6.09, 10.07], [8.52, 3.14, 10.71], [6.05, 4.77, 11.25], [11.0, 6.45, 11.63], [10.87, 3.58, 12.51], [8.37, 5.1, 12.83], [11.0, 6.33, 14.08], [6.06, 4.68, 14.4], [8.56, 3.09, 15.05], [8.58, 5.97, 15.6], [11.0, 4.34, 16.12], [6.14, 2.72, 16.72], [6.14, 5.66, 17.31], [8.58, 4.02, 17.85], [8.59, 6.97, 18.42], [11.02, 5.34, 18.98], [6.15, 3.71, 19.57], [8.58, 2.08, 20.09], [8.59, 5.01, 20.69], [8.58, 7.95, 21.24], [11.04, 6.32, 21.82], [6.15, 4.7, 22.4], [8.59, 3.06, 22.93], [8.62, 5.99, 23.52], [6.08, 10.64, 2.16], [6.07, 7.71, 2.73], [3.65, 9.36, 3.27], [8.53, 10.98, 3.87], [8.52, 8.05, 4.43], [6.08, 9.68, 4.99], [6.07, 6.74, 5.57], [3.63, 8.37, 6.12], [8.52, 10.0, 6.71], [6.09, 11.64, 7.24], [6.08, 8.7, 7.83], [6.09, 5.76, 8.38], [3.62, 7.4, 8.96], [8.52, 9.02, 9.55], [6.08, 10.66, 10.05], [6.06, 7.73, 10.64], [3.62, 9.35, 11.26], [8.53, 11.0, 11.63], [8.37, 8.09, 12.57], [5.94, 9.68, 12.83], [8.58, 10.94, 14.06], [3.63, 9.25, 14.39], [6.12, 7.64, 15.03], [6.14, 10.58, 15.6], [8.56, 8.92, 16.12], [3.68, 7.31, 16.73], [3.7, 10.24, 17.29], [6.14, 8.61, 17.86], [6.14, 11.54, 18.43], [8.59, 9.91, 18.97], [3.7, 8.28, 19.57], [6.14, 6.65, 20.11], [6.15, 9.59, 20.69], [6.14, 12.52, 21.25], [8.6, 10.89, 21.82], [3.71, 9.27, 22.4], [6.15, 7.63, 22.93], [6.17, 10.56, 23.51], [-0.12, 1.53, 2.2], [2.42, 7.71, 2.76], [2.38, 4.82, 3.25], [-0.06, 6.41, 3.9], [-0.02, 3.49, 4.39], [-0.03, 0.52, 5.01], [2.42, 6.73, 5.58], [2.43, 3.8, 6.12], [-0.04, 5.43, 6.73], [-0.03, 2.51, 7.23], [2.4, 8.71, 7.83], [2.39, 5.78, 8.42], [2.43, 2.84, 8.9], [-0.04, 4.43, 9.63], [-0.03, 1.54, 10.05], [2.44, 7.71, 10.75], [2.34, 4.78, 11.26], [0.05, 6.49, 11.82], [-0.3, 3.56, 12.91], [-0.18, 0.61, 12.8], [2.26, 4.79, 14.33], [2.53, 7.58, 15.08], [0.01, 1.42, 15.62], [0.04, 4.37, 16.04], [2.5, 2.75, 16.75], [2.49, 5.63, 17.32], [2.46, 8.61, 17.87], [0.02, 2.42, 18.42], [0.02, 5.35, 18.96], [2.48, 3.71, 19.58], [2.48, 6.64, 20.09], [0.04, 0.44, 20.69], [0.05, 3.37, 21.27], [0.01, 6.3, 21.77], [2.48, 4.73, 22.45], [2.48, 7.62, 22.91], [0.02, 1.45, 23.6], [7.21, 1.53, 2.2], [9.75, 7.71, 2.75], [9.71, 4.82, 3.25], [7.26, 6.41, 3.9], [7.31, 3.49, 4.39], [7.3, 0.52, 5.01], [9.76, 6.73, 5.58], [9.76, 3.8, 6.13], [7.29, 5.43, 6.71], [7.3, 2.5, 7.23], [9.74, 8.71, 7.85], [9.72, 5.78, 8.41], [9.77, 2.83, 8.96], [7.3, 4.4, 9.59], [7.33, 1.53, 10.1], [9.77, 7.69, 10.75], [9.64, 4.8, 11.29], [7.28, 6.47, 11.6], [6.99, 3.47, 12.8], [7.13, 0.55, 12.83], [7.26, 6.28, 14.11], [9.62, 4.66, 14.34], [9.86, 7.55, 15.08], [7.46, 1.46, 15.52], [7.35, 4.35, 16.15], [9.85, 2.68, 16.64], [9.78, 5.63, 17.26], [9.8, 8.62, 17.84], [7.36, 2.42, 18.42], [7.34, 5.35, 19.0], [9.82, 3.7, 19.57], [9.81, 6.64, 20.08], [7.38, 0.44, 20.68], [7.39, 3.37, 21.27], [7.35, 6.31, 21.78], [9.81, 4.74, 22.44], [9.82, 7.63, 22.91], [7.35, 1.45, 23.6], [4.77, 6.1, 2.2], [7.31, 12.28, 2.76], [7.27, 9.39, 3.25], [4.82, 10.98, 3.89], [4.87, 8.06, 4.39], [4.86, 5.09, 5.01], [7.31, 11.3, 5.58], [7.32, 8.37, 6.12], [4.84, 10.0, 6.71], [4.85, 7.07, 7.22], [7.29, 13.28, 7.83], [7.29, 10.34, 8.41], [7.32, 7.4, 8.92], [4.86, 8.98, 9.57], [4.86, 6.1, 10.04], [7.32, 12.26, 10.73], [7.2, 9.36, 11.29], [4.85, 11.04, 11.59], [4.58, 8.04, 12.83], [4.7, 5.14, 12.81], [4.83, 10.87, 14.11], [7.22, 9.31, 14.36], [7.45, 12.17, 15.09], [4.89, 5.99, 15.62], [4.94, 8.9, 16.12], [7.38, 7.29, 16.77], [7.35, 10.21, 17.25], [7.35, 13.2, 17.88], [4.92, 6.99, 18.43], [4.89, 9.92, 18.98], [7.38, 8.29, 19.58], [7.37, 11.21, 20.08], [4.91, 5.01, 20.68], [4.94, 7.94, 21.28], [4.9, 10.88, 21.78], [7.37, 9.31, 22.44], [7.37, 12.2, 22.91], [4.91, 6.02, 23.61]], "top_of_the_easiest_route_A": [[-1.25, 2.78, 1.19], [3.69, 4.46, 1.52], [3.72, 4.38, 24.13], [-1.21, 2.72, 24.5], [-1.03, 5.62, 25.43], [1.4, 4.03, 25.71], [6.08, 2.78, 1.19], [11.02, 4.46, 1.52], [11.05, 4.38, 24.13], [6.12, 2.72, 24.5], [6.3, 5.62, 25.43], [8.72, 4.03, 25.71], [3.64, 7.35, 1.19], [8.58, 9.03, 1.52], [8.61, 8.95, 24.13], [3.68, 7.29, 24.5], [3.85, 10.19, 25.43], [6.28, 8.6, 25.71], [2.5, 2.85, 1.23], [0.11, 4.41, 1.47], [0.14, 4.35, 24.16], [2.49, 2.67, 24.47], [2.75, 5.68, 25.68], [2.63, 8.56, 25.68], [9.83, 2.85, 1.23], [7.44, 4.41, 1.47], [7.47, 4.35, 24.16], [9.82, 2.67, 24.47], [10.08, 5.68, 25.68], [9.96, 8.56, 25.68], [7.38, 7.42, 1.23], [5.0, 8.98, 1.47], [5.02, 8.92, 24.16], [7.38, 7.24, 24.47], [7.64, 10.25, 25.68], [7.51, 13.14, 25.68], [1.2, 6.08, 2.15], [1.19, 3.15, 2.72], [-1.23, 4.8, 3.25], [3.66, 6.42, 3.85], [3.64, 3.49, 4.42], [1.2, 5.13, 4.98], [1.2, 2.2, 5.55], [-1.23, 3.83, 6.1], [3.66, 5.45, 6.68], [1.21, 7.1, 7.24], [1.21, 4.15, 7.8], [1.22, 1.22, 8.36], [-1.24, 2.87, 8.91], [3.66, 4.49, 9.51], [1.22, 6.14, 10.05], [1.23, 3.19, 10.59], [-1.26, 4.86, 11.21], [3.68, 6.47, 11.59], [3.56, 3.58, 12.5], [1.04, 5.07, 12.83], [3.65, 6.33, 14.05], [-1.31, 4.63, 14.42], [1.18, 3.02, 14.99], [1.23, 5.94, 15.62], [3.64, 4.31, 16.13], [-1.23, 2.68, 16.75], [-1.22, 5.61, 17.33], [1.23, 4.0, 17.86], [1.24, 6.93, 18.46], [3.67, 5.31, 19.0], [-1.2, 3.68, 19.59], [1.23, 2.05, 20.12], [1.25, 4.99, 20.71], [1.24, 7.94, 21.26], [3.7, 6.3, 21.83], [-1.18, 4.68, 22.41], [1.26, 3.05, 22.94], [1.28, 5.98, 23.52], [8.54, 6.08, 2.14], [8.52, 3.15, 2.72], [6.1, 4.8, 3.25], [10.99, 6.42, 3.85], [10.97, 3.49, 4.42], [8.54, 5.13, 4.98], [8.53, 2.19, 5.55], [6.1, 3.83, 6.1], [10.98, 5.46, 6.68], [8.55, 7.09, 7.22], [8.55, 4.16, 7.8], [8.54, 1.23, 8.36], [6.1, 2.88, 8.93], [11.02, 4.49, 9.49], [8.54, 6.19, 9.99], [8.52, 3.17, 10.64], [6.13, 4.82, 11.22], [11.12, 6.76, 11.57], [10.72, 3.28, 13.28], [8.56, 5.15, 12.88], [10.94, 6.3, 14.05], [6.05, 4.66, 14.44], [8.51, 2.99, 15.17], [8.53, 5.97, 15.68], [10.97, 4.3, 16.18], [6.08, 2.69, 16.76], [6.1, 5.63, 17.33], [8.55, 4.0, 17.9], [8.56, 6.94, 18.47], [11.01, 5.31, 19.01], [6.12, 3.68, 19.59], [8.56, 2.05, 20.12], [8.58, 4.99, 20.71], [8.57, 7.94, 21.26], [11.03, 6.3, 21.84], [6.15, 4.68, 22.41], [8.59, 3.04, 22.94], [8.61, 5.98, 23.52], [6.09, 10.65, 2.15], [6.07, 7.72, 2.72], [3.66, 9.37, 3.25], [8.54, 10.99, 3.85], [8.53, 8.06, 4.42], [6.09, 9.7, 4.97], [6.08, 6.76, 5.55], [3.66, 8.4, 6.08], [8.54, 10.04, 6.68], [6.1, 11.67, 7.22], [6.09, 8.74, 7.78], [6.12, 5.8, 8.34], [3.67, 7.42, 8.91], [8.52, 9.07, 9.49], [6.09, 10.71, 10.05], [6.12, 7.75, 10.59], [3.54, 9.36, 11.29], [8.56, 11.04, 11.62], [8.42, 8.15, 12.5], [5.88, 9.66, 12.82], [8.47, 10.76, 14.15], [3.62, 9.2, 14.43], [6.12, 7.58, 15.08], [6.11, 10.52, 15.6], [8.54, 8.86, 16.19], [3.64, 7.27, 16.75], [3.67, 10.2, 17.3], [6.11, 8.57, 17.89], [6.11, 11.51, 18.43], [8.56, 9.88, 19.0], [3.68, 8.26, 19.58], [6.12, 6.63, 20.13], [6.13, 9.57, 20.7], [6.12, 12.51, 21.26], [8.59, 10.88, 21.83], [3.71, 9.26, 22.42], [6.14, 7.62, 22.94], [6.17, 10.56, 23.52], [-0.11, 1.54, 2.19], [2.42, 7.72, 2.74], [2.39, 4.83, 3.24], [-0.05, 6.42, 3.89], [-0.01, 3.51, 4.37], [-0.01, 0.54, 4.99], [2.45, 6.74, 5.54], [2.44, 3.83, 6.1], [-0.02, 5.46, 6.7], [-0.01, 2.53, 7.21], [2.43, 8.75, 7.76], [2.41, 5.79, 8.37], [2.46, 2.88, 8.9], [0.02, 4.46, 9.52], [-0.02, 1.53, 10.04], [2.55, 7.71, 10.52], [2.33, 4.84, 11.28], [-0.04, 6.42, 11.6], [-0.31, 3.45, 12.91], [-0.06, 6.32, 14.14], [2.33, 4.68, 14.32], [2.43, 7.6, 14.92], [-0.01, 1.36, 15.62], [0.02, 4.26, 16.11], [2.47, 2.7, 16.76], [2.45, 5.63, 17.26], [2.44, 8.57, 17.87], [-0.01, 2.38, 18.44], [0.01, 5.31, 19.0], [2.47, 3.68, 19.59], [2.46, 6.62, 20.1], [0.03, 0.42, 20.71], [0.04, 3.35, 21.28], [0.0, 6.29, 21.79], [2.48, 4.72, 22.45], [2.48, 7.61, 22.92], [0.02, 1.45, 23.61], [7.22, 1.53, 2.19], [9.75, 7.72, 2.75], [9.72, 4.83, 3.24], [7.28, 6.42, 3.87], [7.32, 3.51, 4.38], [7.32, 0.54, 4.99], [9.77, 6.75, 5.57], [9.78, 3.82, 6.1], [7.32, 5.47, 6.68], [7.33, 2.53, 7.2], [9.75, 8.73, 7.78], [9.76, 5.79, 8.44], [9.78, 2.93, 8.99], [7.36, 4.49, 9.53], [7.29, 1.54, 9.99], [9.77, 7.78, 10.64], [10.96, 5.14, 12.53], [7.41, 6.53, 11.57], [7.43, 3.66, 12.25], [7.14, 0.64, 12.81], [7.25, 6.2, 14.16], [9.58, 4.6, 14.58], [9.84, 7.58, 15.14], [7.31, 1.39, 15.64], [7.32, 4.28, 16.19], [9.79, 2.68, 16.84], [9.75, 5.63, 17.32], [9.79, 8.59, 17.91], [7.32, 2.38, 18.47], [7.32, 5.3, 19.02], [9.8, 3.68, 19.6], [9.8, 6.62, 20.12], [7.36, 0.42, 20.71], [7.37, 3.35, 21.3], [7.33, 6.3, 21.79], [9.8, 4.72, 22.45], [9.81, 7.62, 22.92], [7.35, 1.45, 23.61], [4.77, 6.11, 2.19], [7.31, 12.29, 2.74], [7.27, 9.4, 3.24], [4.84, 10.99, 3.88], [4.88, 8.08, 4.37], [4.88, 5.11, 4.98], [7.33, 11.33, 5.55], [7.33, 8.4, 6.08], [4.88, 10.03, 6.68], [4.86, 7.1, 7.22], [7.33, 13.3, 7.8], [7.31, 10.39, 8.39], [7.33, 7.48, 8.85], [4.92, 9.03, 9.51], [4.94, 6.1, 10.04], [7.33, 12.3, 10.74], [7.21, 9.4, 11.27], [4.85, 11.04, 11.58], [4.42, 8.15, 12.77], [4.74, 5.2, 12.78], [4.76, 10.76, 14.14], [7.17, 9.24, 14.31], [7.44, 12.15, 15.06], [4.84, 5.98, 15.64], [4.91, 8.81, 16.16], [7.35, 7.25, 16.79], [7.31, 10.18, 17.27], [7.31, 13.15, 17.88], [4.9, 6.95, 18.47], [4.87, 9.9, 18.99], [7.35, 8.26, 19.59], [7.34, 11.19, 20.1], [4.9, 4.99, 20.7], [4.92, 7.92, 21.29], [4.9, 10.86, 21.79], [7.36, 9.3, 22.45], [7.36, 12.18, 22.92], [4.91, 6.02, 23.62]]}, "run_times": ["search for forms and paths on the learned potential PET-MAD (263 atoms): 10,347 s on 16 vCPUs (AMD EPYC).", "r²SCAN relaxations of forms, paths and saddles in the DFT code, 18 runs (263 atoms): 16 to 227 s each on one H100.", "force constants on the learned potential PET-MAD, from which DFT's optimiser starts, 13 runs (263 atoms): 121 to 640 s each on 8 vCPUs (AMD EPYC, AMD EPYC 9755, Intel Xeon).", "search for forms and paths on the learned potential PET-MAD, 17 runs (127 to 263 atoms): 3 to 4,467 s each on 8 vCPUs (AMD EPYC, AMD EPYC 9755, Intel Xeon).", "r²SCAN single point, with a search for lower electronic states, in the DFT code, 15 runs (263 to 264 atoms): 83 to 161 s each on one H100.", "PBEsol stresses of the perfect crystal, for its lattice, in the DFT code (2 atoms): 5 s on 16 vCPUs (AMD EPYC).", "PBEsol single point, with a search for lower electronic states, in the DFT code, 3 runs (263 to 264 atoms): 37 to 42 s each on one H100.", "RPBE stresses of the perfect crystal, for its lattice, in the DFT code (2 atoms): 5 s on 16 vCPUs (AMD EPYC).", "RPBE single point, with a search for lower electronic states, in the DFT code, 3 runs (263 to 264 atoms): 37 to 39 s each on one H100.", "r²SCAN relaxations of forms, paths and saddles in the DFT code, 2 runs (127 atoms): 527 to 565 s each on 8 vCPUs (AMD EPYC).", "r²SCAN single point, with a search for lower electronic states, in the DFT code, 3 runs (127 to 128 atoms): 272 to 316 s each on 16 vCPUs (AMD EPYC).", "PBEsol single point, with a search for lower electronic states, in the DFT code, 2 runs (127 atoms): 18 to 22 s each on one H200.", "RPBE single point, with a search for lower electronic states, in the DFT code, 2 runs (127 atoms): 20 to 22 s each on one H200.", "PBEsol single point, with a search for lower electronic states, in the DFT code (128 atoms): 151 s on 16 vCPUs (AMD EPYC).", "RPBE single point, with a search for lower electronic states, in the DFT code (128 atoms): 141 s on 16 vCPUs (AMD EPYC)."]}